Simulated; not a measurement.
{"formula": "Ba2CaSbO6", "space_group": "R-3", "property": "electric field gradients and quadrupole couplings", "method": {"name": "r²SCAN", "program": "dft", "known_error": "In our tests on 74 crystals, none a known magnet or with a U, 83 quadrupole couplings lay typically 10% from the measured ones, but small ones can be far off, and in four salts with nearly degenerate d orbitals Fe's Mössbauer splittings were mostly 1.6 to 3 times too large."}, "notes": ["The gradients are for atoms at rest. Vzz is the tensor's principal value of largest size. A coupling is the size of eQVzz/h, for the isotope's tabulated quadrupole moment Q (Stone, IAEA, INDC(NDS)-0833, 2021).", "Spin–orbit coupling is left out, which can move the gradients at and beside Sb. In our tests it moved some heavy elements' by next to nothing, and Bi's in Bi₂Se₃ by over half.", "The gradients are those of the magnetic state, whose order, uneven filling of the orbitals or slight distortion can give a site a gradient or an asymmetry that the structure's symmetry forbids. Where it makes a site's atoms differ, the largest is given. An NQR line leaves out the hyperfine field of that order, which would split it.", "The remaining notes are on the crystal's structure and ground state.", "r²SCAN can give a metal moments that are too large, or that the real one lacks, and can choose the wrong order."], "caution": "Some of these results are doubtful; see the notes after them.", "values": {"sites": {"Ba": {"Vzz_1e21_V_per_m2": 0.28, "asymmetry": 0.0, "isotope": "137Ba", "quadrupole_coupling_size_MHz": 1.58, "highest_NQR_line_MHz": 0.791}, "Ca": {"Vzz_1e21_V_per_m2": 0.06, "asymmetry": 0.0, "isotope": "43Ca", "quadrupole_coupling_size_MHz": 0.061, "highest_NQR_line_MHz": 0.013}, "Sb": {"Vzz_1e21_V_per_m2": 0.06, "asymmetry": 0.0, "Vzz_axis": "along c", "isotope": "121Sb", "quadrupole_coupling_size_MHz": 0.744, "highest_NQR_line_MHz": 0.223}, "O": {"Vzz_1e21_V_per_m2": 3.75, "asymmetry": 0.01, "isotope": "17O", "quadrupole_coupling_size_MHz": 2.32, "highest_NQR_line_MHz": 0.696}}}, "structure": {"cell": {"a": 6.007, "c": 14.691}, "sites": [["Ba", "6c", 0, 0, 0.25], ["Ca", "3a", 0, 0, 0], ["Sb", "3b", 0, 0, 0.5], ["O", "18f", 0.0231, 0.4976, 0.2443]], "relaxed_in": "r²SCAN", "starting_structure": "a calculated one from the Open Quantum Materials Database"}, "ground_state": {"method": "r²SCAN", "program": "dft", "energy_above_hull_meV_per_atom": 31, "magnetic_order": "ferromagnetic"}, "notes_on_the_results": {"notes": ["By Löwdin's projections, Sb's p orbital along the axis of Vzz holds 0.60 electrons, and the two across it 0.60 each on average. These counts move charge from anions to cations, so they compare only between sites with like neighbours, and to about 0.03 electron. In our tests an imbalance of under 0.2 electron followed the gradient poorly.", "At Ba, Ca and O, a coarser mesh of k-points may change the gradient by up to a quarter, or by 0.04 × 10²¹ V/m² where it is small.", "The remaining notes are on the crystal's structure and ground state.", "The crystal's carriers and moments are those of holes in its anions' p bands. A functional without exact exchange spreads such holes too far, and so can a hybrid on the same symmetric structure. A real crystal would probably trap them, on single anions or in bonds between two, and not be a magnetic metal."]}, "run_times": {"this_property": ["r²SCAN single point with electric field gradients, 2 runs (10 atoms, spin-polarised): 35 s (11×11×11 k-mesh) and 65 s (14×14×14 k-mesh) on 16 vCPUs (Intel Xeon).", "r²SCAN single point (10 atoms, 8×8×8 k-mesh, spin-polarised): 47 s on 16 vCPUs (Intel Xeon).", "Together these used 39 vCPU-minutes."]}}